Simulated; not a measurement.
{"formula": "Nd2Ti2O5S2", "space_group": "I4/mmm", "property": "point defect", "of": {"defect": "N on O's site", "site": ["O", "8g", 0, 0.5, 0.0958]}, "method": {"name": "DD-RSH-CAM supercell at one k-point, with the atoms held where r²SCAN left them after a search in PBEsol, and corrected for its size", "program": "VASP 6.6.1, with our DFT code for the band gap and the permittivities, and pydefect 0.10.1 for the correction", "known_error": "Four deep acceptors' levels were 0.4 to 1.2 eV deeper than measured."}, "notes": ["Charges from +1 to −1 were calculated, in a supercell of 99 atoms whose images lie 11.5 Å apart. There, at one mean-value k-point, away from Γ, VASP relaxed eleven defect structures with PBEsol, and then, with r²SCAN, the best at each charge that the defect held. A relaxation stops, often at its first step in the second functional, once it is predicted to gain under 4 meV more in the first or 8 meV in the second, and that gain is counted. One that runs out of steps may have up to 50 meV left. The size correction (after Kumagai and Oba) uses a static permittivity of 24 to 117 by axis. Of two sites it is on the one that is lowest at a charge of −1, by 0.02 eV in PBEsol. Its other charges were started only there, and on another site its levels may differ.", "Only the nearest neighbours are listed, so longer bonds may be left out.", "The remaining notes are on the crystal's structure and ground state.", "Nd is calculated as trivalent, with its 4f electrons held in the core, so their moment and levels are left out. Its PAW file is pslibrary's, regenerated with an added f projector that was set by agreement with VASP.", "The gap in r²SCAN is typically 20 to 30% too narrow, by our tests."], "caution": "Some of these results are doubtful; see the notes after them.", "values": {"host_band_gap_eV": 2.75, "stable_charges": [1, -1], "further_charges_may_be_stable": true, "transition_levels": [{"charges": "+1/-1", "above_valence_band_eV": 0.15, "below_conduction_band_eV": 2.6}]}, "structure": {"cell": {"a": 3.847, "c": 23.306}, "sites": [["Nd", "4e", 0, 0, 0.3349], ["Ti", "4e", 0, 0, 0.0769], ["O", "2a", 0, 0, 0], ["O", "8g", 0, 0.5, 0.0958], ["S", "4e", 0, 0, 0.2032]], "relaxed_in": "r²SCAN", "starting_structure": "a measured one from the Crystallography Open Database"}, "ground_state": {"method": "r²SCAN", "program": "our DFT code", "energy_above_hull_meV_per_atom": 0, "magnetic_order_without_4f_moments": "none"}, "notes_on_the_results": {"notes": ["VASP then ran DD-RSH-CAM on three of the defect's structures and on the perfect cell, with the atoms held. Those are the states that were stable in r²SCAN or might become so, and the hybrid hasn't tested any other charge. The valence-band top is the perfect cell's highest level, moved by r²SCAN's step from its k-point to the true top, and the gap of 2.8 eV is DD-RSH-CAM's by our DFT code. The 4f electrons of Nd are held in the core, so any band edge, level or trapping that they would bring is left out. DD-RSH-CAM's share of exact exchange falls from 100% at short range to 16% at long range, which is the inverse of the crystal's electronic permittivity, and is half way between at 0.4 Å. Where a band edge is made of d levels whose shell isn't full, DD-RSH-CAM's gap can be far too wide: by 1 to 3 eV in the monoxides from MnO to NiO (Liu et al., 2020, J. Phys.: Condens. Matter 32, 015502). In our tests it is 0.7 eV too wide in TiO₂, whose shell is empty, and in LiCoO₂, whose cobalt has no moment, it is 6.5 eV where HSE06 gives 4.2.", "As the Fermi level rises through the gap, the defect's charge goes from +1 to −1. (+1/−1) lies 0.15 eV above the valence-band top and 2.60 eV below the conduction-band bottom. It takes more than one electron at once (negative U), and there the charge 0 lies 0.15 eV higher by a hydrogen-like estimate.", "Counting from the valence-band top, the study from r²SCAN's energies, in HSE06's gap of 2.0 eV, has (0/−1) shallow, under 0.01 eV from the valence-band top by a hydrogen-like model.", "At a charge of −1, it has 2 Ti at 1.88 Å and 2 Nd at 2.53 Å, where O had 2 Ti at 1.97 Å and 2 Nd at 2.51 Å. At a charge of +1, it has 1 O at 1.46 Å, 2 Ti at 2.03 Å and 2 Nd at 2.57 to 2.70 Å, where O had 2 Ti at 1.97 Å and 2 Nd at 2.51 Å, and one O atom has moved 1.2 Å towards the defect's site.", "In DD-RSH-CAM some of the charge is in a band at a charge of 0, so that state is left out.", "These further numbers aren't settled. A state at a charge of 0 isn't counted, since some of the charge is in a band. If it is counted, then by DD-RSH-CAM's own states, at +1, 0 and −1, (+1/0) lies 0.02 eV above the valence-band top, and (0/−1) lies 0.29 eV above the valence-band top. The energy of so spread a hole depends on the cell. At its one k-point, the perfect crystal's highest filled level lies 0.12 eV below the valence-band top, and the hole gains up to 0.25 eV by exchange with itself.", "A charge of 0 came out stable in r²SCAN, and here its energy is only an estimate, so the level that skips it may be false."]}, "run_times": {"this_property": ["Our DFT code, r²SCAN DFPT permittivity and Born charges with their ground state (11 atoms, 128 k-points, 512-point k-mesh for the field's response in a reduced basis, 1,536-point k-mesh for the sum of the electric susceptibility): 3.6 min on 16 vCPUs (AMD EPYC).", "Our DFT code, RPA@r²SCAN dielectric matrix at one q-point with its ground state (11 atoms, 9 k-points, 719 empty bands, 150 eV screening cutoff): 14 s on 16 vCPUs (Intel Xeon).", "Our DFT code, DD-RSH-CAM single point (11 atoms, 147 k-points): 72 s on 16 vCPUs (Intel Xeon).", "Our DFT code, DD-RSH-CAM's screened stand-in single point with band energies (11 atoms, 147 k-points, bands at 2 k-points): 1.7 min on 16 vCPUs (Intel Xeon).", "Our DFT code, r²SCAN single point (11 atoms, 49 k-points): 8 s on 4 vCPUs (Intel Xeon).", "Our DFT code, HSE06 single point with band energies (11 atoms, 147 k-points, bands at 2 k-points): 2.1 min on 16 vCPUs (Intel Xeon).", "Our DFT code, r²SCAN single point with band energies (11 atoms, 144 k-points, bands at 4 k-points): 9 s on 4 vCPUs (Intel Xeon).", "Our DFT code, r²SCAN DFPT Γ-point phonons, permittivity and Born charges with their ground state (11 atoms, 128 k-points, 512-point k-mesh for the field's response in a reduced basis, 1,536-point k-mesh for the sum of the electric susceptibility): 11 min on 16 vCPUs (AMD EPYC).", "pydefect, finite-size charge corrections, 16 runs: 2 to 4 s each on 4 vCPUs, summing to 42 s.", "Its runs, timed or not, include those on the perfect crystal, and the semilocal search for the defect's structures."]}}